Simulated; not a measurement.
{"formula": "Cu4AuZn", "space_group": "P2_1/m", "property": "Mössbauer parameters", "of": {"nucleus": "197Au"}, "method": {"name": "r²SCAN", "program": "dft", "known_error": "Those of linear gold(I) were 11 to 38% too small, and those of square-planar gold(III) up to 1.9 mm/s off, most of all where the measured one is near zero."}, "notes": ["Spin–orbit coupling is left out, which can move the gradients at and beside Au. In our tests it moved some heavy elements' by next to nothing, and Bi's in Bi₂Se₃ by over half.", "The line was fitted to shifts from −1.47 to +2.45 mm/s, so one outside that range may be further off."], "values": {"sites": {"Au": {"isomer_shift_mm_per_s": null, "quadrupole_splitting_mm_per_s": -0.58, "Vzz_1e21_V_per_m2": -5.29, "asymmetry": 0.43, "Vzz_axis": "towards a neighbouring Cu"}}}, "structure": {"cell": {"a": 4.57, "b": 4.278, "c": 7.872, "beta": 90.39}, "sites": [["Cu", "2e", 0.1588, 0.25, 0.0011], ["Cu", "2e", 0.1675, 0.25, 0.3395], ["Cu", "2e", 0.661, 0.25, 0.5065], ["Cu", "2e", 0.6843, 0.25, 0.8271], ["Au", "2e", 0.6612, 0.25, 0.1668], ["Zn", "2e", 0.1615, 0.25, 0.6585]], "relaxed_in": "r²SCAN", "starting_structure": "a calculated one from the Alexandria database"}, "ground_state": {"method": "r²SCAN", "program": "dft", "energy_above_hull_meV_per_atom": 9, "magnetic_order": "none"}, "notes_on_the_results": {"notes": ["The parameters are for atoms at rest. Velocities are for the γ ray of 77.3 keV. The splitting has the sign of eQVzz, for the ground level's tabulated quadrupole moment Q of +547 mb (Stone, IAEA, INDC(NDS)-0833, 2021).", "At Au the isomer shift comes out as +2.76 mm/s.", "At Au, a coarser mesh of k-points changes the quadrupole splitting by 0.03 mm/s.", "By Löwdin's projections in the DFT code, Au's d orbitals hold 9.75 electrons, and dxy + dx²−y² − (dxz + dyz)/2 − dz² is 0.00, with z along the axis of Vzz. These counts move charge from anions to cations, so they compare only between sites with like neighbours, and to about 0.03 electron. A positive imbalance makes Vzz more positive, but uneven p orbitals, which aren't counted, often outweigh it.", "The isomer shift is against a source in Pt, from the density at the nucleus by a straight line that is fitted to the measured shifts of 12 sites. It misses those by nearly a fifth of their range, so the shift isn't given as a value."]}, "run_times": {"this_property": ["r²SCAN single point with electric field gradients (12 atoms, 1,188 k-points): 65 s on 16 vCPUs (Intel Xeon).", "r²SCAN single point with electric field gradients on a coarser k-mesh as a check (12 atoms, 576 k-points): 61 s on 4 vCPUs (Intel Xeon).", "r²SCAN single point (12 atoms, 576 k-points): 18 s on 16 vCPUs (AMD EPYC).", "Together these used 26 vCPU-minutes."]}}